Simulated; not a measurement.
{"formula": "SrNiF4", "space_group": "P2_1/c", "property": "effective masses", "method": {"name": "r²SCAN+U without spin–orbit coupling or phonons, as the bare bands' conductivity masses, averaged over each edge's carriers at 300 K", "program": "The DFT code and BoltzTraP2 26.3.1"}, "notes": ["A carrier's mass is the harmonic mean over directions.", "The distance to the next band is the least at one k-point, among the states within 0.1 eV of the edge.", "The moments are held in their order, which a real crystal may have lost at 300 K. Another order, even of nearly the same energy, can halve or double a heavy mass.", "Values are capped at 50 mₑ. A heavier mass is only rough, and the interpolation's noise can make it far too light.", "These masses can depend strongly on the U, and with the same U two codes differed by a quarter in one of our tests. Real carriers in such a crystal may hop as small polarons, which are left out.", "Coordinates of k are in the reciprocal axes of the conventional cell.", "The remaining notes are on the crystal's structure and ground state.", "In our tests on five chlorides and bromides, the gap in r²SCAN with a U was up to 1.5 eV too narrow. We have tested no fluoride, whose gap may be several eV too narrow.", "r²SCAN+U can choose the wrong magnetic order, or give one to a crystal that really has none."], "caution": "Some of these results are doubtful; see the notes after them.", "structure": {"cell": {"a": 7.529, "b": 5.588, "c": 7.938, "beta": 102.33}, "sites": [["Sr", "4e", 0.1824, 0.2285, 0.4104], ["Ni", "4e", 0.3289, 0.7256, 0.2029], ["F", "4e", 0.1066, 0.5148, 0.1664], ["F", "4e", 0.1626, -0.0002, 0.1384], ["F", "4e", 0.3287, 0.6735, 0.9501], ["F", "4e", 0.4393, 0.0981, 0.7772]], "relaxed_in": "r²SCAN+U (U = 2.4 eV on Ni)", "starting_structure": "a calculated one from the Alexandria database"}, "values": {"electron_mass_mₑ": 23, "electron_masses_by_direction_mₑ": {"along c": 10, "along b": 33, "normal to the bc plane": "over 50"}, "electron_density_of_states_mass_mₑ": 16, "effective_density_of_conduction_states_at_300_K_per_cm3": 1.6e+21, "conduction_bottom_at": "Γ", "distance_to_the_next_conduction_band_of_its_spin_eV": 0.0, "hole_mass_mₑ": 16, "hole_masses_by_direction_mₑ": {"along b": 6.3, "at 9° from the normal to the bc plane": "over 50", "at 9° from c": "over 50"}, "hole_density_of_states_mass_mₑ": 20, "effective_density_of_valence_states_at_300_K_per_cm3": 2.3e+21, "valence_top_at": "zone-boundary point k = (0, 0, 0.5)", "distance_to_the_next_valence_band_of_its_spin_eV": 0.0}, "ground_state": {"method": "r²SCAN+U", "program": "dft", "energy_above_hull_meV_per_atom": 20, "magnetic_order": "antiferromagnetic"}, "notes_on_the_results": {"notes": ["The conduction band comes within 0.02 eV of its bottom at a point near k = (0.17, 0, 0.05) too.", "Electrons, whose edge lies at Γ: 10.1 mₑ along c, 32.7 along b and 290 normal to the bc plane, with a harmonic mean of 22.6. Their band comes within 0.02 eV of that edge at a point near k = (0.17, 0, 0.05), where the gap counts as direct. Their density-of-states mass, with all bands and valleys, is 16.1 mₑ. At the edge's own wavevector, the next band of its spin lies 0.14 eV higher. Among the states within 0.1 eV of the edge, that vertical distance falls to zero.", "The valence band comes within 0.02 eV of its top at a point near k = (0.17, 0, 0.05) too.", "Holes, whose edge lies at the zone-boundary point k = (0, 0, 0.5): 6.26 mₑ along b, 69 at 9° from the normal to the bc plane and 110 at 9° from c, with a harmonic mean of 16.4. Their band comes within 0.02 eV of that edge at a point near k = (0.17, 0, 0.05), where the gap counts as direct. Their density-of-states mass, with all bands and valleys, is 20.1 mₑ. At the edge's own wavevector, the next band of its spin lies 0.02 eV lower. Among the states within 0.1 eV of the edge, that vertical distance falls to zero.", "HSE06 puts the valence top at Γ, so the holes' masses may differ from these.", "The remaining notes are on the crystal's structure and ground state.", "Another structure of this formula, one from the Materials Project in space group Cmc2_1, lies 6 meV per atom below the crystal."], "on_the_method": {"known_error": "We have no test on magnets or on bands as narrow as its electrons' and holes', whose masses depend strongly on the functional and the U, and whose real carriers often hop as small polarons."}}, "run_times": {"this_property": ["r²SCAN+U single point with band energies, 5 runs (24 atoms, 120 k-points, spin-polarised): from 35 s (bands at 1 k-point) to 2.7 min (bands at 320 k-points) on 16 vCPUs (AMD EPYC), summing to 8.0 min.", "BoltzTraP2, band interpolation and Boltzmann transport (24 atoms, 22 bands, 354 irreducible k-points): 6 s on 4 vCPUs (AMD EPYC).", "Together these used 2.1 vCPU-hours."]}}